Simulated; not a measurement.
{"series": "On fluorinated α-Al₂O₃(0001), with 10.2 F per nm², HL hands one L to one Al atom, and leaves with one of the surface's halogen atoms", "what_changes": "the ligand L", "about": "These values are gathered from the members' own records, and the series may have further members that aren't given here. A pair of members is compared in the methods that have both. The methods disagree on it if two put it in opposite orders, each by more than any stated margin, and it's otherwise too close to tell if one is within that margin. Signs are counted likewise. A percentage is null where the mean size is within the margin. Agreement between methods doesn't show that they're right.", "quantities": [{"quantity": "the barrier from the lowest earlier minimum on the surface to the saddle, in eV", "methods_and_checks": ["A model of a step in thermal atomic layer etching. Materials and reagents are varied systematically, so this pair needn't be a known or workable etch. A star marks what is bound to the surface. Each gas is the one written molecule, though some would condense or form dimers, as those of Al and Ga do strongly. Plane-wave PAW DFT on slabs in the DFT code, with no zero-point terms. A learned potential proposed the structures, r²SCAN+rVV10 converged them, and any other method is a single point on those. This sort missed our check against the temperatures at which chlorosilanes begin to exchange Cl for F on fluoride powders, which tests only an order. Over 14 cases, the path's highest point over the free reagent in r²SCAN+rVV10 put 16 of 22 like pairs (73%) in the measured order, where the mark was 75% and chance gives 50%. No other reagent or sort of surface was tested. Si(CH₃)₄, which doesn't react, lay above SiCl₄ on 5 of the 5 fluorides that have both values, where the mark was 5 of 6. No single step's measured barrier was found. RPBE has no dispersion term, so can put a state that dispersion binds, as it does a large adsorbed molecule, far too high. The methods' agreement is therefore also counted without it. A search with twice the effort and another seed led DFT to a highest saddle or a product over 0.1 eV lower in 8 of 28 repeated cases (by up to 1.19 eV), and to another sort of outcome in 3. On bare oxides alone, it found a lower one in 4 of 7. "], "members": [{"member": "Br", "note": "F* + HBr → Br* + HF. H goes to a terminal F of the same Al atom. It's on the prepared surface, which can rebuild to a lower form. No path was found."}, {"member": "Cl", "note": "F* + HCl → Cl* + HF. H goes to a terminal F of the same Al atom. It's on the prepared surface, which can rebuild to a lower form. The path rises with no saddle."}, {"member": "HCOO", "note": "F* + HCOOH → HCOO* + HF. H goes to a terminal F that isn't bonded to that Al atom. In r²SCAN+rVV10 this path's own products lie 0.1 eV above the saddle. It's on the prepared surface, which can rebuild to a lower form. Its own record lists a doubt.", "r²SCAN+rVV10": 1.23, "HSE06-D3(BJ)": 1.3, "rev-vdW-DF2": 1.21, "RPBE": 1.41, "ωB97M-V": 1.29}, {"member": "I", "note": "F* + HI → I* + HF. H goes to a terminal F of the same Al atom. In r²SCAN+rVV10 this path's own products lie 0.2 eV above the saddle. It's on the prepared surface, which can rebuild to a lower form. Its own record lists a doubt.", "r²SCAN+rVV10": 0.44, "HSE06-D3(BJ)": 0.43, "rev-vdW-DF2": 0.43, "RPBE": 0.45, "ωB97M-V": 0.58}, {"member": "acac", "note": "F* + Hacac → acac* + HF. acac is acetylacetonate. H goes to a terminal F of the same Al atom. It's on the prepared surface, which can rebuild to a lower form. Its own record lists a doubt.", "r²SCAN+rVV10": 0.75, "HSE06-D3(BJ)": 0.79, "rev-vdW-DF2": 0.73, "RPBE": 0.87, "ωB97M-V": 0.8}, {"member": "hfac", "note": "F* + Hhfac → hfac* + HF. hfac is hexafluoroacetylacetonate. H goes to a terminal F of the same Al atom. It's on the prepared surface, which can rebuild to a lower form. Its own record lists a doubt.", "r²SCAN+rVV10": 0.69, "HSE06-D3(BJ)": 0.77, "rev-vdW-DF2": 0.72, "RPBE": 1.01, "ωB97M-V": 0.69}], "agreement": {"margin": 0.03, "all methods but RPBE": {"on_each_member's_sign": {"agree": 4, "disagree": 0}, "on_each_pair's_order": {"agree": 5, "disagree": 0, "too_close_to_tell": 1}}, "all methods": {"on_each_member's_sign": {"agree": 4, "disagree": 0}, "on_each_pair's_order": {"agree": 5, "disagree": 1}}, "HSE06-D3(BJ) against r²SCAN+rVV10": {"on_each_member's_sign": {"agree": 4, "disagree": 0}, "on_each_pair's_order": {"agree": 5, "disagree": 0, "too_close_to_tell": 1}, "mean_difference": 0.045, "mean_absolute_difference_as_percent_of_the_mean_size": 6.4, "mean_absolute_difference_in_changes_between_members_as_percent_of_their_mean_size": 12.3}, "rev-vdW-DF2 against r²SCAN+rVV10": {"on_each_member's_sign": {"agree": 4, "disagree": 0}, "on_each_pair's_order": {"agree": 5, "disagree": 0, "too_close_to_tell": 1}, "mean_difference": -0.005, "mean_absolute_difference_as_percent_of_the_mean_size": 2.6, "mean_absolute_difference_in_changes_between_members_as_percent_of_their_mean_size": 6.6}, "ωB97M-V against r²SCAN+rVV10": {"on_each_member's_sign": {"agree": 4, "disagree": 0}, "on_each_pair's_order": {"agree": 6, "disagree": 0}, "mean_difference": 0.0625, "mean_absolute_difference_as_percent_of_the_mean_size": 8.0, "mean_absolute_difference_in_changes_between_members_as_percent_of_their_mean_size": 17.7}, "RPBE against r²SCAN+rVV10": {"on_each_member's_sign": {"agree": 4, "disagree": 0}, "on_each_pair's_order": {"agree": 5, "disagree": 1}, "mean_difference": 0.158, "mean_absolute_difference_as_percent_of_the_mean_size": 20.3, "mean_absolute_difference_in_changes_between_members_as_percent_of_their_mean_size": 40.7}}}, {"quantity": "the largest rise on the whole way from the reactants to the products, any desorption included, in eV", "methods_and_checks": ["A model of a step in thermal atomic layer etching. Materials and reagents are varied systematically, so this pair needn't be a known or workable etch. A star marks what is bound to the surface. Each gas is the one written molecule, though some would condense or form dimers, as those of Al and Ga do strongly. Plane-wave PAW DFT on slabs in the DFT code, with no zero-point terms. A learned potential proposed the structures, r²SCAN+rVV10 converged them, and any other method is a single point on those. This sort missed our check against the temperatures at which chlorosilanes begin to exchange Cl for F on fluoride powders, which tests only an order. Over 14 cases, the path's highest point over the free reagent in r²SCAN+rVV10 put 16 of 22 like pairs (73%) in the measured order, where the mark was 75% and chance gives 50%. No other reagent or sort of surface was tested. Si(CH₃)₄, which doesn't react, lay above SiCl₄ on 5 of the 5 fluorides that have both values, where the mark was 5 of 6. No single step's measured barrier was found. RPBE has no dispersion term, so can put a state that dispersion binds, as it does a large adsorbed molecule, far too high. The methods' agreement is therefore also counted without it. A search with twice the effort and another seed led DFT to a highest saddle or a product over 0.1 eV lower in 8 of 28 repeated cases (by up to 1.19 eV), and to another sort of outcome in 3. On bare oxides alone, it found a lower one in 4 of 7. "], "members": [{"member": "Br", "note": "F* + HBr → Br* + HF. H goes to a terminal F of the same Al atom. It's on the prepared surface, which can rebuild to a lower form. No path was found."}, {"member": "Cl", "note": "F* + HCl → Cl* + HF. H goes to a terminal F of the same Al atom. It's on the prepared surface, which can rebuild to a lower form. In r²SCAN+rVV10 it is the leaving molecule's desorption (with any later settling of the surface), after the exchange, from the most strongly bound state that a separate search found, into which no path was calculated. Along the path alone it's 0.65 eV. No saddle was found on its path. Its own record lists a doubt.", "r²SCAN+rVV10": 0.9, "HSE06-D3(BJ)": 0.72, "rev-vdW-DF2": 0.7, "RPBE": 0.46, "ωB97M-V": 0.79}, {"member": "HCOO", "note": "F* + HCOOH → HCOO* + HF. H goes to a terminal F that isn't bonded to that Al atom. In r²SCAN+rVV10 this path's own products lie 0.1 eV above the saddle. It's on the prepared surface, which can rebuild to a lower form. Its own record lists a doubt.", "r²SCAN+rVV10": 1.36, "HSE06-D3(BJ)": 1.3, "rev-vdW-DF2": 1.28, "RPBE": 1.41, "ωB97M-V": 1.29}, {"member": "I", "note": "F* + HI → I* + HF. H goes to a terminal F of the same Al atom. In r²SCAN+rVV10 this path's own products lie 0.2 eV above the saddle. It's on the prepared surface, which can rebuild to a lower form. In r²SCAN+rVV10 it is the leaving molecule's desorption (with any later settling of the surface), after the exchange, from the most strongly bound state that a separate search found, into which no path was calculated. Along the path alone it's 0.62 eV. Its own record lists a doubt.", "r²SCAN+rVV10": 0.89, "HSE06-D3(BJ)": 0.71, "rev-vdW-DF2": 0.69, "RPBE": 0.71, "ωB97M-V": 0.79}, {"member": "acac", "note": "F* + Hacac → acac* + HF. acac is acetylacetonate. H goes to a terminal F of the same Al atom. It's on the prepared surface, which can rebuild to a lower form. Its own record lists a doubt.", "r²SCAN+rVV10": 0.75, "HSE06-D3(BJ)": 0.79, "rev-vdW-DF2": 0.73, "RPBE": 0.87, "ωB97M-V": 0.8}, {"member": "hfac", "note": "F* + Hhfac → hfac* + HF. hfac is hexafluoroacetylacetonate. H goes to a terminal F of the same Al atom. It's on the prepared surface, which can rebuild to a lower form. In r²SCAN+rVV10 it is the leaving molecule's desorption (with any later settling of the surface), after the exchange, from the most strongly bound state that a separate search found, into which no path was calculated. Along the path alone it's 0.69 eV. Its own record lists a doubt.", "r²SCAN+rVV10": 0.85, "HSE06-D3(BJ)": 0.77, "rev-vdW-DF2": 0.72, "RPBE": 1.12, "ωB97M-V": 0.75}], "agreement": {"margin": 0.03, "all methods but RPBE": {"on_each_member's_sign": {"agree": 5, "disagree": 0}, "on_each_pair's_order": {"agree": 4, "disagree": 5, "too_close_to_tell": 1}}, "all methods": {"on_each_member's_sign": {"agree": 5, "disagree": 0}, "on_each_pair's_order": {"agree": 4, "disagree": 5, "too_close_to_tell": 1}}, "HSE06-D3(BJ) against r²SCAN+rVV10": {"on_each_member's_sign": {"agree": 5, "disagree": 0}, "on_each_pair's_order": {"agree": 4, "disagree": 4, "too_close_to_tell": 2}, "mean_difference": -0.092, "mean_absolute_difference_as_percent_of_the_mean_size": 11.4, "mean_absolute_difference_in_changes_between_members_as_percent_of_their_mean_size": 44.1}, "rev-vdW-DF2 against r²SCAN+rVV10": {"on_each_member's_sign": {"agree": 5, "disagree": 0}, "on_each_pair's_order": {"agree": 4, "disagree": 1, "too_close_to_tell": 5}, "mean_difference": -0.126, "mean_absolute_difference_as_percent_of_the_mean_size": 13.3, "mean_absolute_difference_in_changes_between_members_as_percent_of_their_mean_size": 37.8}, "ωB97M-V against r²SCAN+rVV10": {"on_each_member's_sign": {"agree": 5, "disagree": 0}, "on_each_pair's_order": {"agree": 6, "disagree": 1, "too_close_to_tell": 3}, "mean_difference": -0.066, "mean_absolute_difference_as_percent_of_the_mean_size": 9.1, "mean_absolute_difference_in_changes_between_members_as_percent_of_their_mean_size": 27.6}, "RPBE against r²SCAN+rVV10": {"on_each_member's_sign": {"agree": 5, "disagree": 0}, "on_each_pair's_order": {"agree": 5, "disagree": 4, "too_close_to_tell": 1}, "mean_difference": -0.036, "mean_absolute_difference_as_percent_of_the_mean_size": 22.3, "mean_absolute_difference_in_changes_between_members_as_percent_of_their_mean_size": 135.4}}}, {"quantity": "the saddle's energy from the gas, in eV", "methods_and_checks": ["A model of a step in thermal atomic layer etching. Materials and reagents are varied systematically, so this pair needn't be a known or workable etch. A star marks what is bound to the surface. Each gas is the one written molecule, though some would condense or form dimers, as those of Al and Ga do strongly. Plane-wave PAW DFT on slabs in the DFT code, with no zero-point terms. A learned potential proposed the structures, r²SCAN+rVV10 converged them, and any other method is a single point on those. This sort missed our check against the temperatures at which chlorosilanes begin to exchange Cl for F on fluoride powders, which tests only an order. Over 14 cases, the path's highest point over the free reagent in r²SCAN+rVV10 put 16 of 22 like pairs (73%) in the measured order, where the mark was 75% and chance gives 50%. No other reagent or sort of surface was tested. Si(CH₃)₄, which doesn't react, lay above SiCl₄ on 5 of the 5 fluorides that have both values, where the mark was 5 of 6. No single step's measured barrier was found. RPBE has no dispersion term, so can put a state that dispersion binds, as it does a large adsorbed molecule, far too high. The methods' agreement is therefore also counted without it. A search with twice the effort and another seed led DFT to a highest saddle or a product over 0.1 eV lower in 8 of 28 repeated cases (by up to 1.19 eV), and to another sort of outcome in 3. On bare oxides alone, it found a lower one in 4 of 7. "], "members": [{"member": "Br", "note": "F* + HBr → Br* + HF. H goes to a terminal F of the same Al atom. It's on the prepared surface, which can rebuild to a lower form. No path was found."}, {"member": "Cl", "note": "F* + HCl → Cl* + HF. H goes to a terminal F of the same Al atom. It's on the prepared surface, which can rebuild to a lower form. The path rises with no saddle."}, {"member": "HCOO", "note": "F* + HCOOH → HCOO* + HF. H goes to a terminal F that isn't bonded to that Al atom. In r²SCAN+rVV10 this path's own products lie 0.1 eV above the saddle. It's on the prepared surface, which can rebuild to a lower form. Its own record lists a doubt.", "r²SCAN+rVV10": -0.5, "HSE06-D3(BJ)": -0.32, "rev-vdW-DF2": -0.28, "RPBE": 0.54, "ωB97M-V": -0.4}, {"member": "I", "note": "F* + HI → I* + HF. H goes to a terminal F of the same Al atom. In r²SCAN+rVV10 this path's own products lie 0.2 eV above the saddle. It's on the prepared surface, which can rebuild to a lower form. Its own record lists a doubt.", "r²SCAN+rVV10": 0.1, "HSE06-D3(BJ)": 0.06, "rev-vdW-DF2": 0.2, "RPBE": 0.71, "ωB97M-V": 0.24}, {"member": "acac", "note": "F* + Hacac → acac* + HF. acac is acetylacetonate. H goes to a terminal F of the same Al atom. It's on the prepared surface, which can rebuild to a lower form. Its own record lists a doubt.", "r²SCAN+rVV10": -1.15, "HSE06-D3(BJ)": -1.01, "rev-vdW-DF2": -0.86, "RPBE": 0.37, "ωB97M-V": -1.12}, {"member": "hfac", "note": "F* + Hhfac → hfac* + HF. hfac is hexafluoroacetylacetonate. H goes to a terminal F of the same Al atom. It's on the prepared surface, which can rebuild to a lower form. Its own record lists a doubt.", "r²SCAN+rVV10": -0.68, "HSE06-D3(BJ)": -0.37, "rev-vdW-DF2": -0.3, "RPBE": 1.12, "ωB97M-V": -0.59}], "agreement": {"margin": 0.03, "all methods but RPBE": {"on_each_member's_sign": {"agree": 4, "disagree": 0}, "on_each_pair's_order": {"agree": 5, "disagree": 0, "too_close_to_tell": 1}}, "all methods": {"on_each_member's_sign": {"agree": 1, "disagree": 3}, "on_each_pair's_order": {"agree": 4, "disagree": 2}}, "HSE06-D3(BJ) against r²SCAN+rVV10": {"on_each_member's_sign": {"agree": 4, "disagree": 0}, "on_each_pair's_order": {"agree": 6, "disagree": 0}, "mean_difference": 0.147, "mean_absolute_difference_as_percent_of_the_mean_size": 27.6, "mean_absolute_difference_in_changes_between_members_as_percent_of_their_mean_size": 27.7}, "rev-vdW-DF2 against r²SCAN+rVV10": {"on_each_member's_sign": {"agree": 4, "disagree": 0}, "on_each_pair's_order": {"agree": 5, "disagree": 0, "too_close_to_tell": 1}, "mean_difference": 0.247, "mean_absolute_difference_as_percent_of_the_mean_size": 40.7, "mean_absolute_difference_in_changes_between_members_as_percent_of_their_mean_size": 23.2}, "ωB97M-V against r²SCAN+rVV10": {"on_each_member's_sign": {"agree": 4, "disagree": 0}, "on_each_pair's_order": {"agree": 6, "disagree": 0}, "mean_difference": 0.09, "mean_absolute_difference_as_percent_of_the_mean_size": 14.8, "mean_absolute_difference_in_changes_between_members_as_percent_of_their_mean_size": 8.7}, "RPBE against r²SCAN+rVV10": {"on_each_member's_sign": {"agree": 1, "disagree": 3}, "on_each_pair's_order": {"agree": 4, "disagree": 2}, "mean_difference": 1.24, "mean_absolute_difference_as_percent_of_the_mean_size": 204.5, "mean_absolute_difference_in_changes_between_members_as_percent_of_their_mean_size": 103.1}}}, {"quantity": "the adsorption energy, in eV", "methods_and_checks": ["A model of a step in thermal atomic layer etching. Materials and reagents are varied systematically, so this pair needn't be a known or workable etch. A star marks what is bound to the surface. Each gas is the one written molecule, though some would condense or form dimers, as those of Al and Ga do strongly. Plane-wave PAW DFT on slabs in the DFT code, with no zero-point terms. A learned potential proposed the structures, r²SCAN+rVV10 converged them, and any other method is a single point on those. This sort missed our check against the temperatures at which chlorosilanes begin to exchange Cl for F on fluoride powders, which tests only an order. Over 14 cases, the path's highest point over the free reagent in r²SCAN+rVV10 put 16 of 22 like pairs (73%) in the measured order, where the mark was 75% and chance gives 50%. No other reagent or sort of surface was tested. Si(CH₃)₄, which doesn't react, lay above SiCl₄ on 5 of the 5 fluorides that have both values, where the mark was 5 of 6. No single step's measured barrier was found. RPBE has no dispersion term, so can put a state that dispersion binds, as it does a large adsorbed molecule, far too high. The methods' agreement is therefore also counted without it. A search with twice the effort and another seed led DFT to a highest saddle or a product over 0.1 eV lower in 8 of 28 repeated cases (by up to 1.19 eV), and to another sort of outcome in 3. On bare oxides alone, it found a lower one in 4 of 7. "], "members": [{"member": "Br", "note": "F* + HBr → Br* + HF. It's on the prepared surface, which can rebuild to a lower form. Its own record lists a doubt.", "r²SCAN+rVV10": -0.4, "HSE06-D3(BJ)": -0.39, "rev-vdW-DF2": -0.29, "RPBE": 0.2, "ωB97M-V": -0.33}, {"member": "Cl", "note": "F* + HCl → Cl* + HF. It's on the prepared surface, which can rebuild to a lower form. Its own record lists a doubt.", "r²SCAN+rVV10": -0.45, "HSE06-D3(BJ)": -0.39, "rev-vdW-DF2": -0.33, "RPBE": 0.15, "ωB97M-V": -0.37}, {"member": "HCOO", "note": "F* + HCOOH → HCOO* + HF. It's on the prepared surface, which can rebuild to a lower form. Its own record lists a doubt.", "r²SCAN+rVV10": -1.73, "HSE06-D3(BJ)": -1.62, "rev-vdW-DF2": -1.5, "RPBE": -0.87, "ωB97M-V": -1.7}, {"member": "I", "note": "F* + HI → I* + HF. It's on the prepared surface, which can rebuild to a lower form. Its own record lists a doubt.", "r²SCAN+rVV10": -0.34, "HSE06-D3(BJ)": -0.37, "rev-vdW-DF2": -0.23, "RPBE": 0.25, "ωB97M-V": -0.34}, {"member": "acac", "note": "F* + Hacac → acac* + HF. acac is acetylacetonate. It's on the prepared surface, which can rebuild to a lower form. Its own record lists a doubt.", "r²SCAN+rVV10": -1.91, "HSE06-D3(BJ)": -1.8, "rev-vdW-DF2": -1.59, "RPBE": -0.51, "ωB97M-V": -1.92}, {"member": "hfac", "note": "F* + Hhfac → hfac* + HF. hfac is hexafluoroacetylacetonate. It's on the prepared surface, which can rebuild to a lower form. Its own record lists a doubt.", "r²SCAN+rVV10": -1.37, "HSE06-D3(BJ)": -1.14, "rev-vdW-DF2": -1.02, "RPBE": 0.12, "ωB97M-V": -1.28}], "agreement": {"margin": 0.03, "all methods but RPBE": {"on_each_member's_sign": {"agree": 6, "disagree": 0}, "on_each_pair's_order": {"agree": 12, "disagree": 0, "too_close_to_tell": 3}}, "all methods": {"on_each_member's_sign": {"agree": 2, "disagree": 4}, "on_each_pair's_order": {"agree": 10, "disagree": 1, "too_close_to_tell": 4}}, "HSE06-D3(BJ) against r²SCAN+rVV10": {"on_each_member's_sign": {"agree": 6, "disagree": 0}, "on_each_pair's_order": {"agree": 12, "disagree": 0, "too_close_to_tell": 3}, "mean_difference": 0.0817, "mean_absolute_difference_as_percent_of_the_mean_size": 8.9, "mean_absolute_difference_in_changes_between_members_as_percent_of_their_mean_size": 12.9}, "rev-vdW-DF2 against r²SCAN+rVV10": {"on_each_member's_sign": {"agree": 6, "disagree": 0}, "on_each_pair's_order": {"agree": 15, "disagree": 0}, "mean_difference": 0.207, "mean_absolute_difference_as_percent_of_the_mean_size": 20.0, "mean_absolute_difference_in_changes_between_members_as_percent_of_their_mean_size": 15.2}, "ωB97M-V against r²SCAN+rVV10": {"on_each_member's_sign": {"agree": 6, "disagree": 0}, "on_each_pair's_order": {"agree": 13, "disagree": 0, "too_close_to_tell": 2}, "mean_difference": 0.0433, "mean_absolute_difference_as_percent_of_the_mean_size": 4.5, "mean_absolute_difference_in_changes_between_members_as_percent_of_their_mean_size": 6.1}, "RPBE against r²SCAN+rVV10": {"on_each_member's_sign": {"agree": 2, "disagree": 4}, "on_each_pair's_order": {"agree": 13, "disagree": 1, "too_close_to_tell": 1}, "mean_difference": 0.923, "mean_absolute_difference_as_percent_of_the_mean_size": 89.4, "mean_absolute_difference_in_changes_between_members_as_percent_of_their_mean_size": 56.1}}}, {"quantity": "the reaction energy, in eV", "methods_and_checks": ["A model of a step in thermal atomic layer etching. Materials and reagents are varied systematically, so this pair needn't be a known or workable etch. A star marks what is bound to the surface. Each gas is the one written molecule, though some would condense or form dimers, as those of Al and Ga do strongly. Plane-wave PAW DFT on slabs in the DFT code, with no zero-point terms. A learned potential proposed the structures, r²SCAN+rVV10 converged them, and any other method is a single point on those. This sort missed our check against the temperatures at which chlorosilanes begin to exchange Cl for F on fluoride powders, which tests only an order. Over 14 cases, the path's highest point over the free reagent in r²SCAN+rVV10 put 16 of 22 like pairs (73%) in the measured order, where the mark was 75% and chance gives 50%. No other reagent or sort of surface was tested. Si(CH₃)₄, which doesn't react, lay above SiCl₄ on 5 of the 5 fluorides that have both values, where the mark was 5 of 6. No single step's measured barrier was found. RPBE has no dispersion term, so can put a state that dispersion binds, as it does a large adsorbed molecule, far too high. The methods' agreement is therefore also counted without it. A search with twice the effort and another seed led DFT to a highest saddle or a product over 0.1 eV lower in 8 of 28 repeated cases (by up to 1.19 eV), and to another sort of outcome in 3. On bare oxides alone, it found a lower one in 4 of 7. "], "members": [{"member": "Br", "note": "F* + HBr → Br* + HF. It's on the prepared surface, which can rebuild to a lower form. Its own record lists a doubt.", "r²SCAN+rVV10": 0.2, "HSE06-D3(BJ)": 0.02, "rev-vdW-DF2": 0.2, "RPBE": 0.27, "ωB97M-V": 0.16}, {"member": "Cl", "note": "F* + HCl → Cl* + HF. It's on the prepared surface, which can rebuild to a lower form. Its own record lists a doubt.", "r²SCAN+rVV10": 0.2, "HSE06-D3(BJ)": 0.08, "rev-vdW-DF2": 0.2, "RPBE": 0.25, "ωB97M-V": 0.17}, {"member": "HCOO", "note": "F* + HCOOH → HCOO* + HF. It's on the prepared surface, which can rebuild to a lower form. Its own record lists a doubt.", "r²SCAN+rVV10": -0.37, "HSE06-D3(BJ)": -0.35, "rev-vdW-DF2": -0.22, "RPBE": 0.25, "ωB97M-V": -0.41}, {"member": "I", "note": "F* + HI → I* + HF. It's on the prepared surface, which can rebuild to a lower form. Its own record lists a doubt.", "r²SCAN+rVV10": 0.28, "HSE06-D3(BJ)": 0.04, "rev-vdW-DF2": 0.29, "RPBE": 0.38, "ωB97M-V": 0.24}, {"member": "acac", "note": "F* + Hacac → acac* + HF. acac is acetylacetonate. It's on the prepared surface, which can rebuild to a lower form. Its own record lists a doubt.", "r²SCAN+rVV10": -1.23, "HSE06-D3(BJ)": -1.29, "rev-vdW-DF2": -1.05, "RPBE": -0.38, "ωB97M-V": -1.34}, {"member": "hfac", "note": "F* + Hhfac → hfac* + HF. hfac is hexafluoroacetylacetonate. It's on the prepared surface, which can rebuild to a lower form. The surface after is in the lowest form that was found with the ligand on that atom, and not the path's own. Its own record lists a doubt.", "r²SCAN+rVV10": -0.73, "rev-vdW-DF2": -0.49, "RPBE": 0.31, "HSE06-D3(BJ)": -0.66, "ωB97M-V": -0.77}], "agreement": {"margin": 0.03, "all methods but RPBE": {"on_each_member's_sign": {"agree": 5, "disagree": 0, "too_close_to_tell": 1}, "on_each_pair's_order": {"agree": 12, "disagree": 1, "too_close_to_tell": 2}}, "all methods": {"on_each_member's_sign": {"agree": 3, "disagree": 2, "too_close_to_tell": 1}, "on_each_pair's_order": {"agree": 7, "disagree": 4, "too_close_to_tell": 4}}, "HSE06-D3(BJ) against r²SCAN+rVV10": {"on_each_member's_sign": {"agree": 5, "disagree": 0, "too_close_to_tell": 1}, "on_each_pair's_order": {"agree": 12, "disagree": 1, "too_close_to_tell": 2}, "mean_difference": -0.085, "mean_absolute_difference_as_percent_of_the_mean_size": 22.9, "mean_absolute_difference_in_changes_between_members_as_percent_of_their_mean_size": 20.3}, "rev-vdW-DF2 against r²SCAN+rVV10": {"on_each_member's_sign": {"agree": 6, "disagree": 0}, "on_each_pair's_order": {"agree": 14, "disagree": 0, "too_close_to_tell": 1}, "mean_difference": 0.0967, "mean_absolute_difference_as_percent_of_the_mean_size": 19.3, "mean_absolute_difference_in_changes_between_members_as_percent_of_their_mean_size": 17.2}, "ωB97M-V against r²SCAN+rVV10": {"on_each_member's_sign": {"agree": 6, "disagree": 0}, "on_each_pair's_order": {"agree": 14, "disagree": 0, "too_close_to_tell": 1}, "mean_difference": -0.05, "mean_absolute_difference_as_percent_of_the_mean_size": 10.0, "mean_absolute_difference_in_changes_between_members_as_percent_of_their_mean_size": 3.7}, "RPBE against r²SCAN+rVV10": {"on_each_member's_sign": {"agree": 4, "disagree": 2}, "on_each_pair's_order": {"agree": 9, "disagree": 3, "too_close_to_tell": 3}, "mean_difference": 0.455, "mean_absolute_difference_as_percent_of_the_mean_size": 90.7, "mean_absolute_difference_in_changes_between_members_as_percent_of_their_mean_size": 71.6}}}]}